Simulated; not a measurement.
{"formula": "MgTi2Fe8Ga", "space_group": "R3m", "property": "electric field gradients and quadrupole couplings", "method": {"name": "r²SCAN", "program": "dft", "known_error": "In our tests on 74 crystals, none a known magnet or with a U, 83 quadrupole couplings lay typically 10% from the measured ones, but small ones can be far off, and in four salts with nearly degenerate d orbitals Fe's Mössbauer splittings were mostly 1.6 to 3 times too large."}, "notes": ["The gradients are for atoms at rest. Vzz is the tensor's principal value of largest size. A coupling is the size of eQVzz/h, for the isotope's tabulated quadrupole moment Q (Stone, IAEA, INDC(NDS)-0833, 2021). A site's number counts its element's sites in the structure's order.", "The gradients are those of the magnetic state, whose order, uneven filling of the orbitals or slight distortion can give a site a gradient or an asymmetry that the structure's symmetry forbids. Where it makes a site's atoms differ, the largest is given. An NQR line leaves out the hyperfine field of that order, which would split it.", "The remaining notes are on the crystal's structure and ground state.", "r²SCAN puts the magnetic metals Cr, Fe and Co too low in energy beside many of their compounds, so one that has been made can seem unstable, most of all where that element is among its competing phases.", "r²SCAN can give a metal moments that are too large, or that the real one lacks, and can choose the wrong order."], "caution": "Some of these results are doubtful; see the notes after them.", "values": {"sites": {"Mg": {"Vzz_1e21_V_per_m2": 0.02}, "Ti1": {"Vzz_1e21_V_per_m2": -0.76, "asymmetry": 0.0, "isotope": "49Ti", "quadrupole_coupling_size_MHz": 4.56, "highest_NQR_line_MHz": 0.976}, "Ti2": {"Vzz_1e21_V_per_m2": 0.8, "asymmetry": 0.0, "isotope": "49Ti", "quadrupole_coupling_size_MHz": 4.76, "highest_NQR_line_MHz": 1.02}, "Fe1": {"Vzz_1e21_V_per_m2": -7.52, "asymmetry": 0.0}, "Fe2": {"Vzz_1e21_V_per_m2": -8.57, "asymmetry": 0.0}, "Fe3": {"Vzz_1e21_V_per_m2": -8.22, "asymmetry": 0.16}, "Fe4": {"Vzz_1e21_V_per_m2": -7.9, "asymmetry": 0.19}, "Ga": {"Vzz_1e21_V_per_m2": -0.33, "asymmetry": 0.0, "Vzz_axis": "along c (towards a neighbouring Ti)", "isotope": "69Ga", "quadrupole_coupling_size_MHz": 1.36, "highest_NQR_line_MHz": 0.681}}}, "structure": {"cell": {"a": 4.804, "c": 23.537}, "sites": [["Mg", "3a", 0, 0, 0], ["Ti", "3a", 0, 0, 0.1264], ["Ti", "3a", 0, 0, 0.6234], ["Fe", "3a", 0, 0, 0.3128], ["Fe", "3a", 0, 0, 0.8128], ["Fe", "9b", 0.1658, 0.8342, 0.3966], ["Fe", "9b", 0.1664, 0.8336, 0.895], ["Ga", "3a", 0, 0, 0.5]], "relaxed_in": "r²SCAN", "starting_structure": "a calculated one, made by putting other elements into a structure from the Materials Project or the Crystallography Open Database and relaxing it with the learned potential PET-OMat"}, "ground_state": {"method": "r²SCAN", "program": "dft", "energy_above_hull_meV_per_atom": 82, "magnetic_order": "ferrimagnetic"}, "notes_on_the_results": {"notes": ["By Löwdin's projections, Ga's p orbital along the axis of Vzz holds 0.94 electrons, and the two across it 0.93 each on average. These counts move charge from anions to cations, so they compare only between sites with like neighbours, and to about 0.03 electron. In our tests an imbalance of under 0.2 electron followed the gradient poorly.", "At Mg, Ti1, Ti2, Fe1, Fe2, Fe3 and Fe4, a coarser mesh of k-points may change the gradient by up to a quarter, or by 0.04 × 10²¹ V/m² where it is small.", "At Mg the asymmetry comes out as 0.00, and 25Mg's coupling and highest NQR line as 0.097 and 0.029 MHz. Only Vzz is given as a value, and it shows only that the gradient is near zero, since in a metal so small a one may be mostly the k-mesh's noise."]}, "run_times": {"this_property": ["r²SCAN single point with electric field gradients, 2 runs (12 atoms, spin-polarised): 47 s (500 k-points) and 78 s (1,323 k-points) on 16 vCPUs (AMD EPYC).", "r²SCAN single point (12 atoms, 784 k-points, spin-polarised): 71 s on 16 vCPUs (AMD EPYC).", "Together these used 52 vCPU-minutes."]}}